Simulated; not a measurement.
{"formula": "Bi2SiO5", "space_group": "Cmc2_1", "property": "quasiparticle band gap", "method": {"name": "G₀W₀ from r²SCAN, without phonons or spin–orbit coupling, but for the values that name the coupling", "program": "dft", "known_error": "In our tests on nine simple compounds of Tl, Pb or Bi, G₀W₀ from r²SCAN was 0.3 eV too wide on average with spin–orbit coupling."}, "notes": ["For the gap with spin–orbit coupling, each band edge is moved as the coupling moves it in r²SCAN.", "Excitons absorb light below this gap: by some tens of meV in a covalent semiconductor, by up to several tenths of an eV in an oxide, and by 1 to 4 eV where molecular ions or separate groups, such as NO₂⁻ or VO₄³⁻, hold them.", "The DFT code gives the quasiparticle levels, and our own scripts extrapolate them in plane waves and k-points and interpolate them onto a denser mesh of k-points.", "Coordinates of k are in the reciprocal axes of the conventional cell."], "structure": {"cell": {"a": 15.232, "b": 5.491, "c": 5.341}, "sites": [["Bi", "8b", 0.1654, 0.2186, 0], ["Si", "4a", 0, 0.3224, 0.4383], ["O", "4a", 0, 0.4777, 0.7037], ["O", "8b", 0.0909, 0.1742, 0.418], ["O", "8b", 0.2512, 0.4865, 0.2249]], "relaxed_in": "r²SCAN", "starting_structure": "a calculated one from the Materials Project"}, "values": {"band_gap_eV": 4.5, "gap_type": "direct", "valence_top_at": "Γ", "conduction_bottom_at": "Γ", "least_direct_gap_eV": 4.5, "numerical_error_eV": 0.09, "quasiparticle_weight_at_valence_top": 0.78, "quasiparticle_weight_at_conduction_bottom": 0.84, "gap_between_the_same_states_in_r²SCAN_eV": 3.31, "gap_between_the_same_states_with_bare_exchange_eV": 10.9, "band_gap_with_spin_orbit_eV": 4.19, "gap_type_with_spin_orbit": "indirect, but nearly direct", "conduction_bottom_with_spin_orbit_at": "zone-boundary point k = (1, 0, 0)", "least_direct_gap_with_spin_orbit_eV": 4.23}, "ground_state": {"method": "r²SCAN", "program": "dft", "energy_above_hull_meV_per_atom": 11, "band_gap_eV": 3.31, "band_gap_with_spin_orbit_eV": 2.96, "magnetic_order": "none"}, "notes_on_the_results": {"notes": ["On 36 k-points, with the screening and the empty bands cut off at 100 eV, G₀W₀'s gap is an unconverged 4.03 eV. Extrapolating the mesh, from 18 and 36 points, changes that by −0.01 eV. Extrapolating the basis, by runs with harder PAW files and cutoffs of up to 260 eV on a coarser mesh, and by a remainder that is fitted to higher cutoffs in small cells, changes it by +0.48 eV. The numerical error is about ±0.09 eV, mostly from the basis."]}, "run_times": {"this_property": ["G₀W₀@r²SCAN quasiparticle energies with their ground state, 4 runs (16 atoms): from 76 s (4 k-points, 626 bands, 105 eV screening cutoff) to 8.3 min (4 k-points, 1,155 bands, 165 eV screening cutoff) on 4 vCPUs, summing to 16 min.", "G₀W₀@r²SCAN quasiparticle energies with their ground state, 2 runs (16 atoms): 4.7 min (36 k-points, 571 bands, 100 eV screening cutoff) and 4.8 min (4 k-points, 2,206 bands, 260 eV screening cutoff) on 16 vCPUs (AMD EPYC).", "r²SCAN single point with band energies, 2 runs (16 atoms, 36 k-points): 12 s (bands at 2 k-points) and 16 s (bands at 9 k-points) on 4 vCPUs (Intel Xeon).", "r²SCAN+SOC single point with band energies (16 atoms, 36 k-points, with a search for the band edges): 2.2 min on 16 vCPUs (AMD EPYC).", "Together these used 4.2 vCPU-hours."]}}